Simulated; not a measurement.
{"formula": "CaAg8Al4", "space_group": "I4/mmm", "property": "electric field gradients and quadrupole couplings", "method": {"name": "r²SCAN", "program": "dft", "known_error": "In our tests on 74 crystals, 83 quadrupole couplings of various elements lay typically 10% from the measured ones, and within 25% four times in five, though small ones can be far off."}, "notes": ["The gradients are for atoms at rest. Vzz is the tensor's principal value of largest size. A coupling is the size of eQVzz/h, for the isotope's tabulated quadrupole moment Q (Stone, IAEA, INDC(NDS)-0833, 2021). A site's number counts its element's sites in the structure's order."], "caution": "Some of these results are doubtful; see the notes after them.", "values": {"sites": {"Ca": {"Vzz_1e21_V_per_m2": 0.36, "asymmetry": 0.0, "isotope": "43Ca", "quadrupole_coupling_size_MHz": 0.357, "highest_NQR_line_MHz": 0.077}, "Ag1": {"Vzz_1e21_V_per_m2": -3.18, "asymmetry": 0.94}, "Ag2": {"Vzz_1e21_V_per_m2": -3.7, "asymmetry": 0.1}, "Al": {"Vzz_1e21_V_per_m2": -0.73, "asymmetry": 0.11, "Vzz_axis": "at 51° to its shortest bond (to Al)", "isotope": "27Al", "quadrupole_coupling_size_MHz": 2.61, "highest_NQR_line_MHz": 0.78}}}, "structure": {"cell": {"a": 9.285, "c": 5.35}, "sites": [["Ca", "2a", 0, 0, 0], ["Ag", "8i", 0.3441, 0, 0], ["Ag", "8j", 0.2811, 0.5, 0], ["Al", "8f", 0.25, 0.25, 0.25]], "relaxed_in": "r²SCAN", "starting_structure": "a calculated one from the Open Quantum Materials Database"}, "ground_state": {"method": "r²SCAN", "program": "dft", "energy_above_hull_meV_per_atom": 0, "magnetic_order": "none"}, "notes_on_the_results": {"notes": ["Among the atoms of Al, Vzz lies along 4 different directions.", "By Löwdin's projections, Al's p orbital along the axis of Vzz holds 0.94 electrons, and the two across it 0.95 each on average. These counts move charge from anions to cations, so they compare only between sites with like neighbours, and to about 0.03 electron. In our tests an imbalance of under 0.2 electron followed the gradient poorly.", "At Ca, Ag1 and Ag2, a coarser mesh of k-points may change the gradient by up to a quarter, or by 0.04 × 10²¹ V/m² where it is small.", "Where the asymmetry is near 1, Vzz's sign and axis say little."]}, "run_times": {"this_property": ["r²SCAN single point with electric field gradients (13 atoms, 864 k-points): 10 s on 16 vCPUs (AMD EPYC).", "r²SCAN single point with electric field gradients (13 atoms, 384 k-points): 18 s on 4 vCPUs (AMD EPYC).", "r²SCAN single point (13 atoms, 384 k-points): 25 s on 4 vCPUs (AMD EPYC).", "Together these used 5.5 vCPU-minutes."]}}